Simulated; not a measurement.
{"title": "A matched pair for the selective deposition of Ru: Ru(tmm)(CO)₃, with aniline as the inhibitor, on CoSi₂(111) and on SiO₂", "precursor": "Ru(tmm)(CO)₃ [tricarbonyl(trimethylenemethane)ruthenium]", "inhibitor": "aniline", "series": ["Selective deposition: Ru(tmm)(CO)₃ [tricarbonyl(trimethylenemethane)ruthenium], after aniline, on two surfaces. The first is each member in turn, and the second is amorphous SiO₂ with 4.1 OH per nm²"], "method": "Plane-wave PAW DFT, on periodic slabs. Learned potentials quenched any glass and proposed the poses and paths, and r²SCAN+rVV10 refined the lowest, so it gives the structures, bond lengths and charges. The other functionals' energies are single points on those structures, with hybrids only where the slab has a gap. A lower pose or path may exist, and only a few sorts of first reaction were searched. On a layer those were up to three sorts at what is left of the surface, and one attack on the inhibitor.", "known_errors": "Such calculations failed our test of whether they predict a measured selectivity. A kinetic rule, which we fixed beforehand, turned their energies into a call of growth on one surface, on the other, or with no selectivity. It was right for 22 of 50 published cases (44%), where always saying “no selectivity” is right for 25. Of the 25 selective cases it got 6 and had 3 backwards, and it called 9 of the other 25 selective. Where all the functionals agreed it was right for 19 of 38. On 24 further cases it got 11, as does that same guess. This tests the slabs, the energies and that rule together, and says nothing of any one energy's accuracy. The simpler comparisons of rates that are given here weren't tested themselves, and neither they nor the methods' agreement should be read as a forecast of whether or where a film grows. Each surface is one small, ideal patch, which is taken to stay as it is. A rate is that of the most reactive site that was found, however scarce, so a face with few such sites can seem as reactive as one with many. Steps, grain boundaries, dirt, later reactions, the precursor's decomposition in the gas and the growth of nuclei are left out, so a ratio of first steps' rates isn't a film's selectivity. This method's transition states missed our check against measurements: r²SCAN+rVV10 put 18 of 19, mostly of small molecules on silicon and metals, lower against the gas than experiments do, and was off by 0.38 eV on average (76% of their mean size, or 3.7 decades in a rate at 250 °C), and rev-vdW-DF2 by 0.30 eV (59%). A second check judged r²SCAN+rVV10's mean errors by pass marks that we fixed beforehand. Its measurements are mostly of small molecules, and its desorptions mostly of weakly bound ones, near 200 K. The 55 free-energy barriers to desorption from metals were 22% off, mostly too high, which passes, but is no better than guessing one value for all (rev-vdW-DF2 was 30% off, mostly too low, and misses). Without Au and Ag r²SCAN+rVV10's error is 32%, which would miss. The 31 on bare oxides and graphite were 18% off, which passes (rev-vdW-DF2 was 29% off, and misses). The 20 prefactors of desorption were 1.5 decades off, mostly too high, which only just passes, but is no better than guessing one value for all. The 16 free-energy barriers to a first reaction on metals were 26% off, mostly too low, which misses (rev-vdW-DF2 was 26% off, mostly too low, and misses). The 14 free-energy barriers to a layer's decomposition on metals were 51% off, mostly too high, which misses, and is no better than guessing one value for all (rev-vdW-DF2 was 50% off, and misses). The worst was four times too high, in a perfect layer that left its fragments no free site, and 3 more layers gave no value. The 10 chances that a precursor reacts at a collision were 4.2 decades off, too high in 8, which misses, and is no better than guessing one value for all (rev-vdW-DF2 was 4.0 decades off, too high in 8, and misses). About half of those references are our estimates from the dose that saturates a face, whereas the calculation is for its best site. The 12 chances that H₂ or CH₄ reacts at a collision with a metal were 1.6 decades off, too high in 12, which passes (rev-vdW-DF2 was 1.0 decades off, too high in 10, and passes). The 43 full layers' densities were 27% off, which misses. On metals the outcome was right for 42 of 43 molecules that react on heating, and 18 of 27 that leave whole, which misses. Another 5 of its slowest cases hadn't ended. No rate was checked for a precursor of Mo, Ru or Hf, on a native oxide, or for any precursor on a layer. The SiO₂ slab isn't in its lowest form. The values here count from the slab as it was prepared, unless they say otherwise.", "definitions": "Energies are electronic ones, in eV, with no zero-point term. A binding energy, a top and a reaction energy count from the surface and the molecule apart, and are negative where they lie lower. A reaction's top is its highest saddle, or what stands in for one, and its products may lie higher still. Its barrier is that top above the whole molecule's bound state, as it's given. No barrier was searched between that state and the gas or a path's start, so the desorption barrier is taken as the binding's size. A reaction's values are those of the site where its path was followed, and its product may lie lower at another. A table of the fastest reaction's rates takes each method's own fastest at each temperature. But on a layer each reaction's way in from the gas was followed too, and gives the top where it's the harder step. A star marks what is bound to the surface, and ·H a molecule or ligand that has taken up a hydrogen.", "rates": {"about": "Rates are by transition-state theory, from each named method's energies on r²SCAN+rVV10's structures, with a value for each temperature. The spread is the range of the methods' logarithms. rev-vdW-DF2 and optB88-vdW are close kin, so their agreement shows little. Gases are ideal, with their translation, rigid rotation, symmetry number and spin. Calculated vibrations are r²SCAN+rVV10's harmonic ones, of the whole molecule and of the surface's light atoms that it engages. A small imaginary one counts as real, and any under 50 cm⁻¹ is raised to that. Estimated vibrations come from a rule of ours, which turns a gas's rigid motions into soft vibrations and is fitted to calculated ones, so their prefactors are only typical ones. On 919 calculated states, most of them outside that fit, it misses the free energy's thermal part by 12% on average (about 13-fold in a rate at 280 °C), and by far more with bulky ligands, so it's shifted to match a like calculated state where there is one. For a bulky precursor that is bonded or reacting on an insulator's layer, that shift instead comes from fits of ours to how tightly its structure is held, made on about 4,000 calculated states. With each face left out in turn, they miss those states' thermal part by 5% on average (about threefold in a rate at 250 °C). They're less sure in the most crowded states, and at a top that is no saddle. On a conductor's layer the same fits are used, and are less sure, since they were made on insulators. They're corrected there by half of their mean miss on the clean face, for that precursor or else for others. Every site is taken to cover 0.2 nm², to match the calculated one, to ignore its neighbours and to trap each molecule that strikes it while it's empty. Desorption follows from that by detailed balance. “At once” marks a constant over kT/h, about 10¹³ s⁻¹, where this theory fails and no spread is given. A reaction's rate is how fast an unreacted site is converted for good, if that were its only reaction. A product can fall back until its by-product leaves, or until a further step uses it up, which is assumed to take a second. Only the time that a site spends unreacted is counted, so a rate can exceed that step's. An H atom that splits off an arriving molecule on a metal is assumed not to return. The rate includes the wait for a molecule, so it can't exceed the collisions, and methods that all reach that limit may still differ on the barrier. Tunnelling, other conformers and a weakly bound molecule's free gliding are left out, so the spread isn't the whole error. These are single steps on an ideal face, and not rates of growth.", "celsius": [150, 250, 350], "pressures_Pa": {"precursor": 10, "inhibitor": 100}}, "surfaces": {"CoSi₂(111)": {"is": "bare CoSi₂(111), ending in a Si–Co–Si trilayer", "work_function_eV": {"r²SCAN+rVV10": 5.33}}, "SiO₂": {"is": "amorphous SiO₂ with 4.1 OH per nm²", "note": "This is one patch of 1.5 nm² of one glass, whose sites differ from each other and from other patches'. It has strained small rings, and hollows about 5 Å deep.", "its_form_here": "These are the values of another form of the surface, 0.02 eV below the prepared one in r²SCAN+rVV10, to which it relaxed once a molecule was taken off.", "slab's_band_edges_from_the_vacuum_eV": {"r²SCAN+rVV10": {"highest_filled": -7.92, "lowest_empty": -1.73}, "HSE06-D3(BJ)": {"highest_filled": -8.86, "lowest_empty": -1.55}}}}, "precursor_on_the_clean_surfaces": {"CoSi₂(111)": {"cell": "1.10 nm², 81 atoms before the gas, 3×3 k-points and 540 eV", "doubts": ["Some of these results are doubtful; see the notes after them."], "whole_molecule": {"held_by": "1 bond between its Ru and the face's Si, 2 bonds between its C and the face's Si and 2 bonds between its C and the face's Co", "shortest_distances_Å": {"its Ru to the face's Si": 2.25, "its C to the face's Si": 1.94, "its C to the face's Co": 1.95}, "its_most_stretched_bond": "Ru–C, by 43%", "bader_charge_of_the_bound_molecule_e": -1.92, "binding_energy_eV": {"r²SCAN+rVV10": -3.16, "rev-vdW-DF2": -2.51, "optB88-vdW": -2.35, "spread": "0.81 eV (26%)"}, "vibrations": "calculated"}, "fastest_reaction_by_r²SCAN+rVV10_at_250_C": {"equation": "Ru(tmm)(CO)₃ → Ru(tmm)(CO)₂* + CO*, with further changes of bonds", "doubts": ["Its top is the highest structure on the lowest way through all that DFT's search calculated, and may be no true saddle.", "Some of these results are doubtful; see the notes after them."], "sort": "scission of its Ru–CO bond", "lengths_at_its_top_Å": {"Ru–C, parting": 2.31}, "bader_charge_of_the_gas's_atoms_at_its_end_e": -1.65, "reaction_energy_eV": {"r²SCAN+rVV10": -3.14, "rev-vdW-DF2": -2.47, "optB88-vdW": -2.37, "spread": "0.77 eV (25%)"}, "vibrations": "calculated", "log10_prefactor_per_second_at_250_C": 13.0, "notes_on_the_results": {"doubts": ["An approximate top stands in for its transition state, so its rate is rough. By r²SCAN+rVV10 at 250 °C its product mostly falls back, so its rate rests on the assumed further step, and would be higher if that is quicker, as when its parts move apart on the metal or one of them desorbs.", "Bonds other than its own changed too, and the energies include that."]}}, "notes_on_the_results": {"doubts": ["The face has rearranged under the bound molecule, in that 3 of its Si–Si bonds parted. The binding includes that, and no barrier to it was searched for.", "The bound molecule has a bond far longer than in the gas (Ru–C, by 43%), so it's only loosely called whole. Its binding, and the barriers that count from it, are those of a molecule that has already opened or partly come apart.", "The search for poses also met a reacted state (Ru(tmm)(CO)₃ → RuC₂O₂* + C₄H₆* + CO*) at about -4.0 eV in r²SCAN+rVV10, below the bound molecule and every product on the surface that is given. No path to it is given, so the molecule may be held more firmly than these values and rates suggest."]}}, "SiO₂": {"whole_molecule": {"held_by": "1 hydrogen bond between its O and the face's H", "shortest_distances_Å": {"its O to the face's H": 2.04}, "bader_charge_of_the_bound_molecule_e": 0.04, "binding_energy_eV": {"r²SCAN+rVV10": -0.86, "rev-vdW-DF2": -0.73, "optB88-vdW": -1.06, "HSE06-D3(BJ)": -0.93, "ωB97M-V": -0.89, "spread": "0.33 eV (38%)"}, "vibrations": "calculated", "desorption": {"log10_prefactor_per_second_at_250_C": 17.6, "log10_rate_constant_per_second": {"r²SCAN+rVV10": [8.8, 10.5, 11.6], "rev-vdW-DF2": [10.3, 11.7, 12.7], "optB88-vdW": [6.3, 8.5, 9.9], "HSE06-D3(BJ)": [7.9, 9.8, 11.0], "ωB97M-V": [8.4, 10.2, 11.4], "spread": [4.0, 3.2, 2.8]}}}, "fastest_reaction_by_r²SCAN+rVV10_at_250_C": {"equation": "O–H* + Ru(tmm)(CO)₃ → O–Ru(CO)₃(tmm·H)*", "doubts": ["Some of these results are doubtful; see the notes after them."], "sort": "addition of the face's O–H to its tmm ligand and its Ru", "lengths_at_its_top_Å": {"O–H, parting": 1.51, "H–C, forming": 1.3, "Ru–O, forming": 3.41}, "bader_charge_of_the_gas's_atoms_at_its_end_e": 0.73, "reaction_energy_eV": {"r²SCAN+rVV10": -1.23, "rev-vdW-DF2": -1.05, "optB88-vdW": -1.39, "HSE06-D3(BJ)": -1.19, "ωB97M-V": -1.33, "spread": "0.34 eV (28%)"}, "vibrations": "calculated", "log10_prefactor_per_second_at_250_C": 12.0, "notes_on_the_results": {"doubts": ["By r²SCAN+rVV10 at 250 °C its product mostly falls back, so its rate rests on the assumed further step, and would be higher if that is quicker.", "Its reaction energy is that of a lower form of the product, to which no way was calculated."]}}, "other_reactions": [{"equation": "Ru(tmm)(CO)₃ → Ru(tmm)(CO)₂* + CO", "doubts": ["Some of these results are doubtful; see the notes after them."], "r²SCAN+rVV10": {"reaction_energy_with_the_by_product_in_the_gas_eV": 0.93}, "notes_on_the_results": {"doubts": ["Its saddle is very loose, or another motion's."]}}]}}, "inhibitor_on_the_clean_surfaces": {"CoSi₂(111)": {"cell": "1.10 nm², 81 atoms before the gas, 3×3 k-points and 510 eV", "whole_molecule": {"held_by": "1 bond between its N and the face's Si", "shortest_distances_Å": {"its N to the face's Si": 1.99}, "its_most_stretched_bond": "N–C, by 5%", "bader_charge_of_the_bound_molecule_e": 0.0, "binding_energy_eV": {"r²SCAN+rVV10": -1.3, "rev-vdW-DF2": -1.04, "optB88-vdW": -1.08, "spread": "0.26 eV (20%)"}, "vibrations": "calculated", "desorption": {"log10_prefactor_per_second_at_250_C": 17.8, "log10_rate_constant_per_second": {"r²SCAN+rVV10": [3.9, 6.5, 8.3], "rev-vdW-DF2": [7.0, 9.1, 10.5], "optB88-vdW": [6.5, 8.7, 10.2], "spread": [3.1, 2.6, 2.2]}}}, "fastest_reaction_by_r²SCAN+rVV10_at_250_C": {"equation": "aniline → C₆H₆N* + H*, by C–H scission", "doubts": ["Some of these results are doubtful; see the notes after them."], "sort": "scission of one of its C–H bonds", "lengths_at_its_top_Å": {"C–H, parting": 1.54}, "bader_charge_of_the_gas's_atoms_at_its_end_e": -1.18, "reaction_energy_eV": {"r²SCAN+rVV10": -0.99, "rev-vdW-DF2": -0.67, "optB88-vdW": -0.65, "spread": "0.34 eV (34%)"}, "vibrations": "calculated", "log10_prefactor_per_second_at_250_C": 12.2, "notes_on_the_results": {"doubts": ["By r²SCAN+rVV10 at 250 °C its H could return within a second, so its rate holds only if that H is carried off.", "Its reaction energy is that of a lower form of the product, to which no way was calculated."]}}, "other_reactions": [{"equation": "aniline → NHPh* + H*, by N–H scission", "doubts": ["Some of these results are doubtful; see the notes after them."], "r²SCAN+rVV10": {"reaction_energy_eV": -1.79}, "notes_on_the_results": {"doubts": ["Its reaction energy is that of a lower form of the product, to which no way was calculated."]}}]}, "SiO₂": {"whole_molecule": {"held_by": "1 hydrogen bond between its N and the face's H", "shortest_distances_Å": {"its N to the face's H": 1.73}, "bader_charge_of_the_bound_molecule_e": 0.11, "binding_energy_eV": {"r²SCAN+rVV10": -1.13, "rev-vdW-DF2": -1.03, "optB88-vdW": -1.3, "HSE06-D3(BJ)": -1.16, "ωB97M-V": -1.17, "spread": "0.27 eV (24%)"}, "vibrations": "calculated", "desorption": {"log10_prefactor_per_second_at_250_C": 17.4, "log10_rate_constant_per_second": {"r²SCAN+rVV10": [5.1, 7.5, 9.0], "rev-vdW-DF2": [6.3, 8.5, 9.9], "optB88-vdW": [3.1, 5.8, 7.7], "HSE06-D3(BJ)": [4.7, 7.2, 8.8], "ωB97M-V": [4.7, 7.1, 8.7], "spread": [3.2, 2.7, 2.2]}}}, "fastest_reaction_by_r²SCAN+rVV10_at_250_C": {"equation": "OH* + aniline → NHPh* + H₂O", "doubts": ["Some of these results are doubtful; see the notes after them."], "sort": "condensation of its N–H with the face's O–H group", "lengths_at_its_top_Å": {"N–H, parting": 1.34, "O–H, parting": 1.34, "Si–N, forming": 1.85, "H–O, forming": 1.18}, "desorption_barrier_of_the_by_product_eV": {"r²SCAN+rVV10": 0.5, "rev-vdW-DF2": 0.38, "optB88-vdW": 0.46, "HSE06-D3(BJ)": 0.39, "ωB97M-V": 0.47, "spread": "0.12 eV (24%)"}, "vibrations": "calculated", "log10_prefactor_per_second_at_250_C": 11.8, "notes_on_the_results": {"doubts": ["An approximate top stands in for its transition state, so its rate is rough.", "Its top is a saddle that a separate search of ours found, and wasn't converged again here."]}}, "other_reactions": [{"equation": "aniline → NHPh* + H*, by N–H scission, opening one of the face's Si–O bonds", "r²SCAN+rVV10": {"reaction_energy_eV": -0.46}, "notes_on_the_results": {"doubts": ["At 250 °C its product mostly falls back."]}}]}}, "inhibitor_layers": {"CoSi₂(111)": {"form": "a layer of C₆H₆N and H from aniline, held by N–Si bonds (aniline → C₆H₆N* + H*)", "molecules_in_the_cell": 4, "molecules_per_nm2": 3.6, "height_Å": 5.8, "bonds_to_the_face": {"N–Co": {"for_each_molecule": 0.8, "mean_Å": 2.12}, "N–Si": {"for_each_molecule": 1.0, "mean_Å": 1.79}}, "share_of_the_face_hidden_from_above": 0.94, "widest_opening_from_above_Å": 1.3, "widest_opening_with_one_missing_Å": 2.7, "energy_of_adding_the_first_eV": {"r²SCAN+rVV10": -1.84, "rev-vdW-DF2": -1.45, "optB88-vdW": -1.46, "spread": "0.39 eV (21%)"}}, "SiO₂": {"form": "a layer of C₆H₆N from aniline, held by N–Si bonds, in place of some of the face's OH (aniline + OH* → C₆H₆N* + H₂O)", "molecules_in_the_cell": 5, "molecules_per_nm2": 3.4, "height_Å": 3.9, "bonds_to_the_face": {"N–Si": {"mean_Å": 1.7}}, "hydrogen_bonds": {"the face's O–H to its N": {"for_each_molecule": 0.2, "mean_Å": 1.78}, "its N–H to the face's O": {"for_each_molecule": 0.2, "mean_Å": 2.17}}, "share_of_the_face_hidden_from_above": 0.81, "widest_opening_from_above_Å": 3.2, "widest_opening_with_one_missing_Å": 4.3, "energy_of_adding_the_first_eV": {"r²SCAN+rVV10": 0.11, "rev-vdW-DF2": 0.12, "optB88-vdW": -0.07, "HSE06-D3(BJ)": -0.05, "ωB97M-V": 0.0, "spread": "0.19 eV (173%)"}, "notes_on_the_results": {"doubts": ["By r²SCAN+rVV10 this form wouldn't be taken up in 100 s at 100 Pa and then stay for a second, between 100 and 300 °C, so the layer may not form.", "At 200 °C, with the inhibitor at 100 Pa and what it gives off at 0.1 Pa, this layer's free energy is about 0.4 eV a cell above that of a layer of 1 molecule, by r²SCAN+rVV10 and a lone molecule's thermal terms. So it would fill only with more of the inhibitor, or less of that gas."]}}}, "precursor_on_a_full_layer": {"CoSi₂(111)": {"cell": "1.10 nm², with 137 atoms in the slab and its layer, 3×3 k-points and a cutoff of 540 eV", "whole_molecule": {"held_by": "no bond or hydrogen bond, going by distances", "shortest_distances_Å": {"its O to an inhibitor's H": 2.54}, "height_of_its_Ru_above_the_undisturbed_layer's_highest_heavy_atom_Å": 1.9, "bader_charge_of_the_bound_molecule_e": -0.03, "binding_energy_eV": {"r²SCAN+rVV10": -0.63, "rev-vdW-DF2": -0.52, "optB88-vdW": -0.78, "spread": "0.26 eV (41%)"}, "vibrations": "estimated", "desorption": {"log10_prefactor_per_second_at_250_C": 17.6, "log10_rate_constant_per_second": {"r²SCAN+rVV10": [11.4, 12.6, "at once"], "rev-vdW-DF2": [12.7, "at once", "at once"], "optB88-vdW": [9.6, 11.2, 12.2], "spread": [3.1, null, null]}}}}, "SiO₂": "It wasn't calculated, since this layer isn't shown to stay at any of these temperatures, by any of the methods."}, "precursor_on_a_layer_with_one_molecule_missing": {"CoSi₂(111)": {"cell": "1.10 nm², with 123 atoms in the slab and its layer, 3×3 k-points and a cutoff of 540 eV", "not_searched": ["The products of scission of its Ru–CO bond didn't keep their bonds as DFT relaxed them."], "whole_molecule": "No adsorbed state in which it stays whole is given.", "notes_on_the_results": {"doubts": ["No sound bound state of the whole precursor was found."]}}, "SiO₂": "It wasn't calculated, since this layer isn't shown to stay at any of these temperatures, by any of the methods."}, "comparison": {"about": "These are calculated steps on ideal slabs, and no forecast of whether or where a film grows, even where the methods agree. A rule that we built on such steps called 22 of 50 published cases of selective deposition rightly (44%), where always saying “no selectivity” gets 25. What follows comes from the same states as the rates above. The precursor's uptake is how often an empty site gains it for at least a second. Where the bound molecule stays that long, every collision is assumed to count, less any that a calculated saddle before that state turns back. Otherwise it's the collisions times the chance of its likeliest reaction that leaves its central atom there. It has a range where a product can fall back or carry that atom off, or where the whole molecule, if it ignored its neighbours, would fill most sites but leaves within a second, as the further step that uses that state up takes a second or no time. Where r²SCAN+rVV10 has a by-product leave within that second, its calculated exit is the further step, and gives no range. By our own criterion the inhibitor stays where a lone molecule takes the layer's form within 100 s at 100 Pa, and then can't return to the gas within a second. A form that loses an H to a metal, or an acidic one to a bare metallic nitride's N or a metal's adsorbed O (whose hop to the metal is assumed), stays instead unless it's over 0.2 eV uphill in free energy, with that H adsorbed or gone as H₂ at 0.1 Pa, and always where we lack the H's energy. The layer is then taken to be complete, unless heat removes one of its molecules, or takes one over the top of a scission on a metal (other than a β hydrogen's), within a second, which may only thin it, and the precursor then has no rate. Nor has it where a form that wouldn't last crosses such a top, or loses one of two fragments other than H, sooner than it returns to the gas. Otherwise, where no form stays the surface is taken to be clean, though a few molecules may still break there, and where only another form does, whose layer wasn't calculated, the precursor has no rate. A layer is full by our own cut-off on what a further molecule gains, and a missing molecule's site is as it was before the inhibitor came. Further bonds, cross-links and reactions of a molecule's leftover ligands are left out, and only a few sorts of loss were searched. A form that has given off a by-product is assumed not to return, though on a hydroxylated oxide it might, by taking a neighbouring OH's proton.", "the_inhibitor's_fate": {"CoSi₂(111)": {"note": "These leave out its decomposition, which has no calculated rate.", "r²SCAN+rVV10": ["stays unless it decomposes", "stays unless it decomposes", "stays but may not fill its layer"], "rev-vdW-DF2": ["stays unless it decomposes", "stays but may not fill its layer", "stays but may not fill its layer"], "optB88-vdW": ["stays unless it decomposes", "stays unless it decomposes", "stays but may not fill its layer"]}, "SiO₂": {"r²SCAN+rVV10": ["reacts too slowly to stay", "reacts too slowly to stay", "reacts too slowly to stay"], "rev-vdW-DF2": ["reacts too slowly to stay", "reacts too slowly to stay", "reacts too slowly to stay"], "optB88-vdW": ["reacts too slowly to stay", "reacts too slowly to stay", "reacts too slowly to stay"], "HSE06-D3(BJ)": ["reacts too slowly to stay", "reacts too slowly to stay", "reacts too slowly to stay"], "ωB97M-V": ["reacts too slowly to stay", "reacts too slowly to stay", "reacts too slowly to stay"]}}, "log10_of_the_precursor's_uptake_on_CoSi₂(111)_over_that_on_SiO₂": {"without the inhibitor": {"r²SCAN+rVV10": [7.6, 8.0, "7.0 to 9.6"], "rev-vdW-DF2": [8.5, "7.9 to 9.6", "7.0 to 10.5"], "optB88-vdW": [4.5, "4.7 to 6.4", "3.7 to 8.3"], "spread": [4.0, 3.3, 3.3]}}, "at_250_C": {"the inhibitor": "By r²SCAN+rVV10, on CoSi₂(111) the inhibitor stays unless it decomposes, and on SiO₂ it reacts too slowly to stay. On CoSi₂(111) the layer's form lasts only if the H that it loses is carried off. On CoSi₂(111) no rate is given for the layer's loss by heat or H₂. On SiO₂ the inhibitor would react in about 10^4.9 s, so a longer dose or a slightly lower barrier would leave some of it. On SiO₂ the inhibitor's own barrier is rough, as its top is no saddle.", "without the inhibitor": "By r²SCAN+rVV10, on CoSi₂(111) the precursor binds by 3.2 eV and stays, and is assumed to be taken up at every collision, which is an upper limit, as any barrier on its way in is left out. On CoSi₂(111) its bound state already has a bond far longer than in the gas, and so is partly reacted. On CoSi₂(111) the face has to rearrange to reach its bound state. On SiO₂ the precursor is taken up by reacting (O–H* + Ru(tmm)(CO)₃ → O–Ru(CO)₃(tmm·H)*), at about 10^-4 s⁻¹. Its calculated uptake is at least tenfold faster on CoSi₂(111) by all 3 methods."}}}